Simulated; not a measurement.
{"formula": "PtAuZn4", "space_group": "C2/m", "property": "optical response and colour of a metal", "method": {"name": "r²SCAN", "program": "dft", "known_error": "In our tests on 21 metals, its reflectance near 633 nm missed the measured one by 4 percentage points in the median, but by 19 to 28 in copper, TiN and AuAl₂, and in an earlier test by 38 in VN."}, "notes": ["The spectrum is that of independent particles, without local fields or spin–orbit coupling. The free electrons' damping isn't calculated, but taken as 0.1 eV. The transitions between bands are smeared by 0.1 eV, and their lifetimes, which would smooth peaks and dips, are left out.", "A reflectance is a flat surface's at normal incidence, and the colour is that of its mirror reflection in daylight. They and ε are means over polarisations. The film is free-standing and has that mean ε, and the sunlight is AM1.5G. The sphere is far smaller than the wavelength, and a value for a range is a mean over photon energy.", "The lowest plasmon is taken as the first energy at which ε₁ rises through zero with an ε₂ under 2, or under 5 if that zero is sharp. The strongest peak of energy loss can lie far higher. Over 8 eV ε₁ often grazes zero, so the plasmon can be many eV wide, and another zero could have counted. Its energy hasn't been tested against measurement."], "structure": {"cell": {"a": 5.657, "b": 6.372, "c": 5.85, "beta": 98.16}, "sites": [["Pt", "2a", 0, 0, 0], ["Au", "2d", 0, 0.5, 0.5], ["Zn", "8j", 0.2486, 0.2793, 0.2392]], "relaxed_in": "r²SCAN", "starting_structure": "a calculated one from the Alexandria database"}, "values": {"unscreened_plasma_energy_of_free_electrons_eV": 7.6, "least_unscreened_plasma_energy_over_polarisations_eV": 6.27, "polarisation_of_plasmon_and_onset": "in the direction in which the crystal conducts best", "lowest_plasmon_eV": 10.85, "interband_onset_eV": null, "reflectance_percent": {"450 nm": 71, "550 nm": 77, "633 nm": 76, "650 nm": 77}, "permittivity_at_633_nm": {"ε1": -17, "ε2": 15}, "interband_ε2": {"0.5 eV": 48, "0.75 eV": 34, "1 eV": 30, "1.25 eV": 26, "1.5 eV": 19, "2 eV": 14, "3 eV": 6.3, "5 eV": 4.2}, "plasmonic_quality_−ε1/ε2_at_633_nm": 1.1, "colour_CIELAB": {"L*": 90, "a*": -1, "b*": 4, "C*": 4}, "sunlight_absorbed_by_an_opaque_piece_percent": 22, "daylight_through_a_10_nm_film_percent": 28, "width_of_hyperbolic_range_eV": 0.0, "absorption_of_a_small_sphere_in_water_um2_per_um3": {"400 to 700 nm": 18, "700 to 1350 nm": 3.0}, "mean_interband_ε2_from_800_to_2500_nm": 30}, "ground_state": {"method": "r²SCAN", "program": "dft", "energy_above_hull_meV_per_atom": 83, "magnetic_order": "none"}, "notes_on_the_results": {"notes": ["The free electrons' plasma energy is 7.60 eV (8.2 along b, 8.1 at 39° from c and 6.3 at 47° from a). The plasmon is given for light polarised in the direction in which the crystal conducts best. That polarisation's ε₁ first rises through zero at 9.35 eV, but with an ε₂ of 2.1 that is too damped to count as a plasmon. With such a loss a zero counts only if its width is under a fifth of its energy, and this one's width is 8.06 eV. The lowest zero that is sharp, or has little loss, is the plasmon at 10.85 eV.", "For light polarised in the direction in which the crystal conducts best, the ε₂ of the transitions between bands is already over 1 at 0.3 eV, the lowest energy that is looked at, so no onset is given. A clear window, in which it stays under 1 just above the plasmon, is looked for only where the plasmon lies under 5 eV.", "At 633 nm, by axis, ε is −23 + 10i at 40° from a, −21 + 11i along b and −5.9 + 24i at 48° from c. Depending on the polarisation, the reflectance runs from 61 to 85%, a contrast of 24 points.", "The absorption of a small sphere of it in water has no strong, clear peak between 0.5 and 5 eV, but rises to 120 μm² per μm³ by 5 eV. The sphere's plasmon needs ε₁ near −3.5 and a small ε₂."]}, "run_times": {"this_property": ["r²SCAN single point with independent-particle optics (6 atoms, 600 k-points, 82 bands, k·p interpolation between the k-points): 3.7 min on 4 vCPUs (Intel Xeon)."]}}